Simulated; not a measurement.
{"formula": "IrSbAs", "space_group": "P2_1/c", "property": "point defect", "of": {"defect": "As vacancy"}, "method": {"name": "HSE06 supercell at one k-point, with the atoms held where r²SCAN left them after a search in PBEsol, and corrected for its size", "program": "VASP 6.6.1, with our DFT code for the band gap and the permittivities, our DFT code for the step to the valence-band top, and pydefect 0.10.1 for the correction", "known_error": "This sort of defect wasn't checked systematically, but donors' levels deeper than 0.1 eV were 0.3 eV from measured ones on average, and anion vacancies' 0.5 eV. Any check of this hybrid's levels against measurement, here or in the notes, used r²SCAN's step from the supercell's highest filled level to the valence-band top. None was repeated with the hybrid's own step, which is used here. That step is calculated in our DFT code, and is taken to be the same in VASP."}, "notes": ["Charges from +3 to −3 were calculated, in a supercell of 48 atoms whose images lie 9.5 Å apart. There, at one mean-value k-point, away from Γ, VASP relaxed 14 defect structures with PBEsol, and then, with r²SCAN, the best at each charge that the defect held. A relaxation stops, often at its first step in the second functional, once it is predicted to gain under 4 meV more in the first or 8 meV in the second, and that gain is counted. One that runs out of steps may have up to 50 meV left. The size correction (after Kumagai and Oba) uses a static permittivity of 26 to 28 by axis.", "This method has missed carriers that trap themselves on low-spin Co in its oxides, so it may miss one on Ir here, and a level near a band edge may in truth be deeper."], "caution": "Some of these results are doubtful; see the notes after them.", "values": {"host_band_gap_eV": 1.27, "stable_charges": [0, -1], "transition_levels": [{"charges": "0/-1", "above_valence_band_eV": null, "below_conduction_band_eV": null}]}, "structure": {"cell": {"a": 6.383, "b": 6.344, "c": 6.442, "beta": 113.64}, "sites": [["Ir", "4e", 0.2153, 0.008, 0.204], ["Sb", "4e", 0.3459, 0.6276, 0.1301], ["As", "4e", 0.1524, 0.136, 0.8226]], "relaxed_in": "r²SCAN", "starting_structure": "a calculated one from the Alexandria database"}, "ground_state": {"method": "r²SCAN", "program": "our DFT code", "energy_above_hull_meV_per_atom": 0, "magnetic_order": "none"}, "notes_on_the_results": {"notes": ["VASP then ran HSE06 on two of the defect's structures and on the perfect cell, with the atoms held. Those are the states that were stable in r²SCAN or might become so, and the hybrid hasn't tested any other charge. The valence-band top is the perfect cell's highest level, moved by HSE06's own step from its k-point to the true top, and the gap of 1.3 eV is HSE06's by our DFT code. These values leave out spin–orbit coupling, which narrows the ground state's gap by 0.05 eV. The step from the perfect cell's highest filled level to the valence-band top is 0.23 eV, by two HSE06 runs in our DFT code on r²SCAN's structures: the perfect supercell at its one k-point, and the crystal's own cell on a k-mesh. Having only one k-point shifts that level, usually downwards through the exact exchange, and counting the step from it cancels that error.", "A carrier is widely spread in the hybrid. In so small a cell its exchange with itself and the size correction then make its level too deep, so that isn't settled. In our tests such acceptors came out 0.15 to 0.35 eV deeper than measured.", "As the Fermi level rises through the gap, the defect's charge goes from 0 to −1. (0/−1) isn't settled, and came out 0.18 eV above the valence-band top and 1.10 eV below the conduction-band bottom. No positive state was found to be stable in the gap.", "Counting from the valence-band top, the study from r²SCAN's energies, in the same gap, has (0/−1) at 0.14 eV.", "At a charge of 0, with one unpaired electron and 52% of the atoms' spin on two Ir and one As, its 3 nearest Ir (at first 2.46 Å away) move about 0.1 Å outwards, and its nearest Sb (at first 2.66 Å away) moves about 0.35 Å inwards. At a charge of −1, its 3 nearest Ir (at first 2.46 Å away) move about 0.15 Å outwards, and its nearest Sb (at first 2.66 Å away) moves about 0.4 Å inwards.", "At a charge of 0 a carrier has a wide orbital, which in so small a cell gains up to 0.14 eV too much by exchange with itself, so it may be bound that much less.", "The remaining notes are on the crystal's structure and ground state.", "Without spin–orbit coupling, a narrow gap in r²SCAN of a compound of Sb, Te, Hg or Tl can be too wide as well as too narrow."]}, "run_times": {"this_property": ["Our DFT code, r²SCAN single point (12 atoms, 40 k-points): 13 s on 4 vCPUs (AMD EPYC).", "Our DFT code, HSE06 single point with band energies (12 atoms, 72 k-points, bands at 5 k-points): 4.0 min on 16 vCPUs (AMD EPYC).", "Our DFT code, r²SCAN single point with band energies (12 atoms, 80 k-points, bands at 4 k-points): 13 s on 4 vCPUs (AMD EPYC).", "Our DFT code, r²SCAN DFPT Γ-point phonons, permittivity and Born charges with their ground state (12 atoms, 96 k-points, 490-point k-mesh for the density and further k-points of its own for the field's response): 3.8 min on 16 vCPUs (AMD EPYC).", "pydefect, finite-size charge corrections, 17 runs: 1 to 3 s each on 4 vCPUs, summing to 35 s.", "Our DFT code, HSE06 single point of the perfect supercell for the step to the valence-band top (48 atoms, 1 k-point): 25 s on 16 vCPUs (Intel Xeon).", "Our DFT code, HSE06 single point with band edges for the step to the valence-band top (12 atoms, 100 k-points): 46 s on 16 vCPUs (Intel Xeon).", "Its runs, timed or not, include those on the perfect crystal, and the semilocal search for the defect's structures."]}}